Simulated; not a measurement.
{"property": "segregation of a dopant, solute or vacancy to a planar fault", "host": "Ag", "host_structure": "fcc", "fault": "coherent twin boundary on (1 1 1)", "guest": "V on a site of Ag", "series": ["Guests on sites of Ag at the coherent twin boundary on (1 1 1) in fcc Ag"], "definition": "A segregation energy is that of the cell with the guest at a site, less that with it at the reference, 7.1 Å from the fault's middle. A negative one means that the fault binds the guest.", "method": "r²SCAN, with plane waves and PAW, in a fixed periodic cell of 168 sites, in which the faults lie 17 Å apart and the guest 10.1 Å from its images. The learned potential PET-MAD, which knows no charge, relaxed 12 starts, with the guest or its neighbours pushed off each site. r²SCAN relaxed every atom, from each ideal site, keeping each start's symmetry. The plane waves faded out smoothly about a cutoff of 420 eV, with Gaussian smearing of 0.2 eV, and energies are taken to zero width. It was relaxed on 4×4×1 k-points, and its energy is on 6×6×2. The DFT code's search for lower electronic states ran on each final structure, on the coarser mesh, and included magnetic ones. PBEsol and RPBE repeated the main sites as single points on r²SCAN's structures, at 360 and 360 eV. The structures were scaled by 0.988 for PBEsol and 1.026 for RPBE, which brings the pure host to that functional's own volume. There is no spin–orbit coupling, and no vibration or temperature. Neighbours are listed out to 3.54 Å, or to 1.22 times the nearest one's distance if that is more.", "known_errors": "No segregation energy has been checked directly. The changes that they imply in an intrinsic fault's energy missed their check against four measured alloys of Cu and Ag, with 5 to 10% of solute: all fell, as measured, but the median error was 75% (8 mJ/m²), and the three of Cu fell too far. Wider or longer cells, or denser k-meshes, moved the energies of ten substitutional solutes in nonmagnetic elemental metals by 0.005 eV (5%) on average, and at most by 0.02. Larger cells weren't tried in compounds. A search with three times the starts and no symmetry changed one of 13 cases drawn at random, none of them an interstitial, by over 0.01 eV. That was Ni in TiN, by 0.06, which can leave its site in several directions. A metal's expansion is an estimate, corrected by the finer mesh's stress and a guessed stiffness, and can differ by 0.05 Å from its relaxed structure's.", "segregation_energy_on_the_site_nearest_the_fault's_middle_eV": {"r2SCAN": 0.016, "PBEsol": 0.028, "RPBE": 0.013}, "agreement": "The methods agree on the sign. They span 0.015, or 79% of their mean size.", "lowest_site_near_the_fault": {"height_ang": -2.37, "segregation_energy_eV": {"r2SCAN": 0.008, "PBEsol": 0.011, "RPBE": 0.006}}, "sites": [{"height_ang": 0.0, "segregation_energy_eV": {"r2SCAN": 0.016, "PBEsol": 0.028, "RPBE": 0.013}, "r2SCAN": {"without_the_guest": {"stacking": "hexagonal", "neighbours_ang": "12 Ag at 2.905", "bader_charge_e": 0.0}, "neighbours_ang": "12 Ag at 2.895", "move_off_the_site_ang": 0.0, "bader_charge_e": 0.94, "moment_muB": 2.91, "segregation_on_the_coarser_mesh_eV": 0.006}}, {"height_ang": -2.37, "segregation_energy_eV": {"r2SCAN": 0.008, "PBEsol": 0.011, "RPBE": 0.006}, "r2SCAN": {"without_the_guest": {"stacking": "cubic", "neighbours_ang": "12 Ag at 2.904", "bader_charge_e": 0.0}, "neighbours_ang": "12 Ag at 2.893", "move_off_the_site_ang": 0.0, "bader_charge_e": 0.94, "moment_muB": 2.9, "segregation_on_the_coarser_mesh_eV": 0.007}}, {"height_ang": -4.75, "segregation_energy_eV": {"r2SCAN": 0.0}, "r2SCAN": {"without_the_guest": {"stacking": "cubic", "neighbours_ang": "12 Ag at 2.903", "bader_charge_e": 0.0}, "neighbours_ang": "12 Ag at 2.893", "move_off_the_site_ang": 0.0, "bader_charge_e": 0.94, "moment_muB": 2.9, "segregation_on_the_coarser_mesh_eV": 0.002}}, {"height_ang": -7.12, "role": "the reference", "stands_at_eV": 0.0, "r2SCAN": {"without_the_guest": {"stacking": "cubic", "neighbours_ang": "12 Ag at 2.903", "bader_charge_e": 0.0}, "neighbours_ang": "12 Ag at 2.893", "move_off_the_site_ang": 0.0, "bader_charge_e": 0.94, "moment_muB": 2.9}}], "change_in_the_fault's_energy_for_each_percent_of_those_sites_mJ_per_m2": {"about": "It's an estimate for dilute guests spread at random, with no segregation. One part sums the energies on the 3 atomic planes of Ag nearest the fault, and is uncertain by about 0.3, from the reference alone. The other is from the clean fault's energies in the DFT code under biaxial strains of ±2%, as each per cent changes the lattice by −0.017%, taken as alike along all axes.", "r2SCAN": 0.7, "its_parts": {"from_the_sites": 0.7, "from_the_lattice": 0.0}}, "relaxation_volume_at_the_reference_from_the_cell's_pressure_r2SCAN_ang3": -0.9, "clean_fault_r2SCAN": {"energy_mJ_per_m2": 9.2, "expansion_along_the_normal_ang": 0.01, "volume_for_each_site_ang3": 17.31}, "perfect_crystal_r2SCAN": {"space_group": "Fm-3m (225)", "unstrained_cell_to_which_the_indices_refer": {"a_ang": 4.105, "b_ang": 4.105, "c_ang": 4.105, "alpha": 90.0, "beta": 90.0, "gamma": 90.0}, "bulk_modulus_at_fixed_shape_and_sites_GPa": 103}, "structures_r2SCAN": {"about": "The atoms are those nearest the guest, in Å from it, with z along the fault's normal.", "cell_ang": [[8.708, -5.028, 0.0], [0.0, 10.055, 0.0], [0.0, 0.0, 33.204]], "at_a_height_of_0.0_ang": ["V 0.000 0.000 0.000", "Ag 1.450 2.503 0.000", "Ag 2.893 0.005 0.000", "Ag -1.442 -2.508 0.000", "Ag 1.442 -2.508 0.000", "Ag -2.893 0.005 0.000", "Ag -1.450 2.503 0.000", "Ag 1.447 0.835 -2.366", "Ag 1.447 0.835 2.366", "Ag 0.000 -1.670 -2.366", "Ag 0.000 -1.670 2.366", "Ag -1.447 0.835 -2.366", "Ag -1.447 0.835 2.366", "Ag -2.898 -1.673 -2.369", "Ag -2.898 -1.673 2.369", "Ag 2.898 -1.673 -2.369", "Ag 2.898 -1.673 2.369", "Ag 0.000 3.347 -2.369", "Ag 0.000 3.347 2.369", "Ag -4.349 -2.511 0.000", "Ag 0.000 5.021 0.000", "Ag 4.349 -2.511 0.000", "Ag -1.451 -0.838 -4.743", "Ag -1.451 -0.838 4.743", "Ag 1.451 -0.838 -4.743", "Ag 1.451 -0.838 4.743", "Ag 0.000 1.676 -4.743", "Ag 0.000 1.676 4.743", "Ag 1.450 -4.193 -2.373", "Ag 1.450 -4.193 2.373"], "at_the_reference": ["V 0.000 0.000 0.000", "Ag 1.446 2.505 0.000", "Ag 2.892 0.000 0.000", "Ag -1.446 -2.505 0.000", "Ag 1.446 -2.505 0.000", "Ag -2.892 0.000 0.000", "Ag -1.446 2.505 0.000", "Ag 1.447 0.835 -2.361", "Ag -1.447 -0.835 2.362", "Ag 1.447 -0.835 2.362", "Ag 0.000 -1.671 -2.361", "Ag 0.000 1.671 2.362", "Ag -1.447 0.835 -2.361", "Ag 2.900 1.674 2.368", "Ag -2.900 -1.674 -2.367", "Ag 0.000 -3.349 2.368", "Ag 2.900 -1.674 -2.367", "Ag -2.900 1.674 2.368", "Ag 0.000 3.349 -2.367", "Ag 1.451 0.838 4.739", "Ag -1.451 -0.838 -4.739", "Ag 0.000 -1.675 4.739", "Ag 1.451 -0.838 -4.739", "Ag -1.451 0.838 4.739", "Ag 0.000 1.675 -4.739", "Ag -4.354 -2.514 0.000", "Ag 0.000 5.028 0.000", "Ag 2.905 -3.352 2.368", "Ag 1.451 -4.192 -2.368", "Ag 4.354 -2.514 0.000"]}, "run_times": ["r²SCAN relaxation of the perfect crystal, in the DFT code (1 atoms): 11 s on 8 vCPUs (AMD EPYC).", "r²SCAN relaxation of a fault, with single points of it and of the perfect crystal, in the DFT code (14 atoms): 282 s on 16 vCPUs (AMD EPYC).", "a search of a guest's sites and forms on the learned potential PET-MAD (168 atoms): 51 s on 16 vCPUs (AMD EPYC).", "r²SCAN runs of the wide cell without a guest, in the DFT code, 2 runs (168 atoms): 113 to 309 s each on 16 vCPUs (AMD EPYC, Intel Xeon).", "r²SCAN relaxation and single point of a guest at one site, in the DFT code, 4 runs (168 atoms): 1,255 to 4,507 s each on 16 vCPUs (AMD EPYC, Intel Xeon).", "PBEsol search for the perfect crystal's volume, in the DFT code (1 atoms): 5 s on 8 vCPUs (AMD EPYC).", "PBEsol single points on r²SCAN's structures, in the DFT code, 3 runs (168 atoms): 830 to 1,401 s each on 16 vCPUs (AMD EPYC, Intel Xeon).", "RPBE search for the perfect crystal's volume, in the DFT code (1 atoms): 6 s on 8 vCPUs (AMD EPYC).", "RPBE single points on r²SCAN's structures, in the DFT code, 3 runs (168 atoms): 725 to 884 s each on 16 vCPUs (AMD EPYC)."]}